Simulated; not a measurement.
{"formula": "Sc10Sb3Te3", "space_group": "P-62m", "property": "relaxed structure and formation energy", "method": {"name": "r²SCAN", "program": "dft", "known_error": "On compounds other than oxides and halides in our tests, it missed measured formation enthalpies by 0.06 eV per atom and volumes by 1.6% on average. Its competing phases and elements may have used any of our builds. Put on one zero, their energies agreed within 0.13 meV per atom in nine of ten, but about one magnetic run in fifty ended in another state."}, "notes": ["A learned potential took the relaxation's first steps, and DFT finished it. No distortion of lower symmetry was looked for, except any that an order of spins or orbitals brings, so the crystal may be unstable against one.", "The values with spin–orbit coupling rest on a further run, with no atom moved and the spins started along c. All the others leave it out.", "The hull is built from a list of measured and predicted phases of these elements, in the same method. Most of those were relaxed by a learned potential and then loosely by DFT, which in a few left the potential's cell as it was.", "In our tests the cohesive energies of 22 transition metals missed by 0.4 eV per atom on average, and a compound carries its elements' errors in proportion.", "The states at the Fermi level are averaged over about 0.1 eV.", "A label such as Sc1 counts that element's sites, in the structure's order.", "The formation energy is relative to hcp Sc (ferromagnetic in r²SCAN, unlike the real metal; the moments lower that metal by about 40 meV per Sc atom), rhombohedral Sb and trigonal Te.", "Our list of phases has no other structure of this formula, so none was compared.", "r²SCAN can give a metal moments that are too large, or that the real one lacks, and can choose the wrong order."], "structure": {"cell": {"a": 8.495, "c": 5.839}, "sites": [["Sc", "3f", 0.2522, 0, 0], ["Sc", "3g", 0.7471, 0, 0.5], ["Sc", "4h", "1/3", "2/3", 0.2513], ["Sb", "3f", 0.6163, 0, 0], ["Te", "3g", 0.3823, 0, 0.5]], "relaxed_in": "r²SCAN", "before_relaxation": {"source": "a calculated one from the Alexandria database", "space_group": "P-62m", "cell": {"a": 8.502, "c": 5.845}, "sites": [["Sc", "3f", 0.2514, 0, 0], ["Sc", "3g", 0.7481, 0, 0.5], ["Sc", "4h", "1/3", "2/3", 0.2486], ["Sb", "3f", 0.615, 0, 0], ["Te", "3g", 0.3845, 0, 0.5]]}}, "values": {"formation_energy_eV_per_atom": -0.952, "energy_above_hull_meV_per_atom": 64, "cohesive_energy_eV_per_atom": 4.37, "band_gap_eV": 0.0, "states_at_fermi_level_per_eV_per_atom": 0.49, "unenhanced_sommerfeld_coefficient_mJ_per_K2_per_mol_of_atoms": 1.16, "density_g_per_cm3": 5.45, "volume_Å3_per_atom": 22.81, "magnetic_order": "antiferromagnetic", "kind_of_order_is_decided_in_this_method": true, "net_moment_μB_per_formula_unit": 0.0, "formation_energy_with_spin_orbit_eV_per_atom": -0.947, "band_gap_with_spin_orbit_eV": 0.0, "states_at_fermi_level_with_spin_orbit_per_eV_per_atom": 0.49, "dimensions_of_bonding": 3, "is_polar": false, "nearest_neighbours_Å": {"Sc–Te": 2.86, "Sc–Sb": 2.87, "Sc–Sc": 2.9}, "neighbours": {"Sc1": "3 Sb (2 at 2.87 and 1 at 3.09 Å), 2 Te at 3.12 Å and 10 Sc (4 at 3.55, 4 at 3.62 and 2 at 3.71 Å)", "Sc2": "3 Te (2 at 2.86 and 1 at 3.10 Å), 2 Sb at 3.12 Å and 10 Sc (4 at 3.54, 4 at 3.62 and 2 at 3.72 Å)", "Sc3": "8 Sc (2 at 2.90 to 2.93 and 6 at 3.54 to 3.55 Å), 3 Te at 3.02 Å and 3 Sb at 3.02 Å", "Sb": "9 Sc at 2.87 to 3.12 Å", "Te": "9 Sc at 2.86 to 3.12 Å"}, "lowest_mixture_of_other_formulas": [{"formula": "Sc2Sb", "space_group": "P4/nmm", "share_of_atoms": 0.469, "formation_energy_eV_per_atom": -0.899, "structure_is_from": "the Materials Project"}, {"formula": "Sc6SbTe2", "space_group": "Pnma", "share_of_atoms": 0.281, "formation_energy_eV_per_atom": -0.921, "structure_is_by_analogy": true}, {"formula": "ScTe", "space_group": "P6_3/mmc", "share_of_atoms": 0.25, "formation_energy_eV_per_atom": -1.342, "structure_is_from": "the Materials Project"}], "energy_above_that_mixture_meV_per_atom": 64}, "notes_on_the_results": {"notes": ["Through its 2 Te, Sc1 shares corners with 16 Sc (Sc–Te–Sc 71 to 139°). Through its 3 Te, Sc2 shares edges with 4 Sc, and corners with 16 Sc (Sc–Te–Sc 74 to 141°). Through its 3 Te, Sc3 shares a face with 1 Sc, edges with 3 Sc, and corners with 15 Sc (Sc–Te–Sc 71 to 141°). That count leaves out Sb."]}, "run_times": {"relaxation_and_ground_state": ["The learned potential PET-MAD, first guess at the structure, which DFT may not use (16 atoms): 15 s on 4 vCPUs (AMD EPYC).", "r²SCAN single point, 13 runs: from 27 s (16 atoms, 150 k-points, light settings) to 5.8 min (16 atoms, 360 k-points, spin-polarised) on 4 vCPUs, summing to 22 min.", "r²SCAN single point, 7 runs (spin-polarised, light settings): from 14 s (16 atoms, 150 k-points) to 1.9 min (32 atoms, 108 k-points) on 16 vCPUs (AMD EPYC), summing to 8.8 min.", "r²SCAN single point (32 atoms, 108 k-points, spin-polarised, light settings): 5 s on one H100 GPU.", "r²SCAN relaxation (16 atoms, 175 k-points, spin-polarised, 5 steps): 5 s on one H100 GPU.", "r²SCAN relaxation (32 atoms, 100 k-points, spin-polarised, 5 steps): 65 s on 16 vCPUs (AMD EPYC).", "r²SCAN single point, 2 runs (16 atoms, 150 k-points, spin-polarised, light settings): 2.4 to 3.7 min each on 4 vCPUs (Intel Xeon 6975P-C).", "r²SCAN single point, 2 runs (spin-polarised, light settings): 4.6 min (32 atoms, 108 k-points) and 8.6 min (64 atoms, 72 k-points) on 16 vCPUs.", "r²SCAN single point (32 atoms, 108 k-points, spin-polarised, light settings): 25 s on one H100 GPU.", "r²SCAN single point with band energies (32 atoms, 180 k-points, bands at 48 k-points, spin-polarised): 7 s on one H100 GPU.", "r²SCAN single point with density of states (32 atoms, 48 k-points, 384-point k-mesh for the density of states, spin-polarised): 2.3 min on 4 vCPUs (Intel Xeon 6975P-C).", "r²SCAN+SOC single point with density of states (32 atoms, 48 k-points, 384-point k-mesh for the density of states): 19 min on 16 vCPUs (AMD EPYC).", "Together these used 13 vCPU-hours and 41 s of an H100."]}}